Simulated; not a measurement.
{"formula": "Fe4Ni5", "space_group": "I4/mmm", "property": "optical response and colour of a metal", "method": {"name": "r²SCAN", "program": "dft", "known_error": "In our tests on 21 metals, its reflectance near 633 nm missed the measured one by 4 percentage points in the median, but by 19 to 28 in copper, TiN and AuAl₂, and in an earlier test by 38 in VN."}, "notes": ["The spectrum is that of independent particles, without local fields or spin–orbit coupling. The free electrons' damping isn't calculated, but taken as 0.1 eV. The transitions between bands are smeared by 0.1 eV, and their lifetimes, which would smooth peaks and dips, are left out.", "A reflectance is a flat surface's at normal incidence, and the colour is that of its mirror reflection in daylight. They and ε are means over polarisations. The film is free-standing and has that mean ε, and the sunlight is AM1.5G. The sphere is far smaller than the wavelength, and a value for a range is a mean over photon energy. The dip is the lowest clear local minimum from 390 to 750 nm, and its place is only rough.", "These are the figures of the magnetic order that is given, and can change much with that order. The plasma energy and colour can be far off if the moments are false.", "The lowest plasmon is taken as the first energy at which ε₁ rises through zero with an ε₂ under 2, or under 5 if that zero is sharp. The strongest peak of energy loss can lie far higher. Over 8 eV ε₁ often grazes zero, so the plasmon can be many eV wide, and another zero could have counted. Its energy hasn't been tested against measurement.", "The remaining notes are on the crystal's structure and ground state.", "r²SCAN puts the magnetic metals Cr, Fe and Co too low in energy beside many of their compounds, so one that has been made can seem unstable, most of all where that element is among its competing phases.", "r²SCAN can give a metal moments that are too large, or that the real one lacks, and can choose the wrong order."], "structure": {"cell": {"a": 7.621, "c": 3.467}, "sites": [["Fe", "8i", 0.3248, 0, 0], ["Ni", "2a", 0, 0, 0], ["Ni", "8h", 0.3353, 0.3353, 0]], "relaxed_in": "r²SCAN", "starting_structure": "a calculated one from the Alexandria database"}, "values": {"unscreened_plasma_energy_of_free_electrons_eV": 6.41, "least_unscreened_plasma_energy_over_polarisations_eV": 6.3, "polarisation_of_plasmon_and_onset": "none, as they are those of the mean ε", "lowest_plasmon_eV": 12.19, "interband_onset_eV": null, "reflectance_percent": {"450 nm": 63, "550 nm": 61, "633 nm": 61, "650 nm": 61}, "permittivity_at_633_nm": {"ε1": -3.9, "ε2": 27}, "dip_in_reflectance": {"wavelength_nm": 740, "reflectance_percent": 59}, "interband_ε2": {"0.5 eV": 30, "0.75 eV": 21, "1 eV": 21, "1.25 eV": 28, "1.5 eV": 25, "2 eV": 26, "3 eV": 15, "5 eV": 5.1}, "plasmonic_quality_−ε1/ε2_at_633_nm": 0.15, "colour_CIELAB": {"L*": 83, "a*": -1, "b*": -2, "C*": 2}, "sunlight_absorbed_by_an_opaque_piece_percent": 34, "daylight_through_a_10_nm_film_percent": 16, "width_of_hyperbolic_range_eV": 0.0, "absorption_of_a_small_sphere_in_water_um2_per_um3": {"400 to 700 nm": 12, "700 to 1350 nm": 5.0}, "mean_interband_ε2_from_800_to_2500_nm": 24}, "ground_state": {"method": "r²SCAN", "program": "dft", "energy_above_hull_meV_per_atom": 30, "magnetic_order": "ferromagnetic"}, "notes_on_the_results": {"notes": ["The free electrons' plasma energy is 6.41 eV (6.3 across c and 6.6 along c). With the transitions between bands, the lowest plasmon lies at 12.19 eV, where the mean ε₁ rises through zero and ε₂, with the free electrons' part, is 1.7.", "Up to 8 eV, the mean ε₂ of the transitions between bands has local peaks of 28 at 1.8 eV and 4.9 at 7.4 eV. It is already over 1 at 0.3 eV, the lowest energy that is looked at, so no onset is given. A clear window, in which it stays under 1 just above the plasmon, is looked for only where the plasmon lies under 5 eV.", "At 633 nm, depending on the polarisation, it reflects 62% across c and 59% along c, a contrast of 2 points by the unrounded values.", "The absorption of a small sphere of it in water has no strong, clear peak between 0.5 and 5 eV, but rises to 103 μm² per μm³ by 5 eV. The sphere's plasmon needs ε₁ near −3.5 and a small ε₂."]}, "run_times": {"this_property": ["r²SCAN single point with independent-particle optics (9 atoms, 1,029 k-points, 79 empty bands, spin-polarised): 18 min on 4 vCPUs (AMD EPYC)."]}}